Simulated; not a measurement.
{"formula": "V6Ga2Al", "space_group": "P-1", "property": "optical response and colour of a metal", "method": {"name": "r²SCAN", "program": "dft", "known_error": "In our tests on 21 metals, its reflectance near 633 nm missed the measured one by 4 percentage points in the median, but by 19 to 28 in copper, TiN and AuAl₂, and in an earlier test by 38 in VN."}, "notes": ["The spectrum is that of independent particles, without local fields or spin–orbit coupling. The free electrons' damping isn't calculated, but taken as 0.1 eV. The transitions between bands are smeared by 0.1 eV, and their lifetimes, which would smooth peaks and dips, are left out.", "A reflectance is a flat surface's at normal incidence, and the colour is that of its mirror reflection in daylight. They and ε are means over polarisations. The film is free-standing and has that mean ε, and the sunlight is AM1.5G. The sphere is far smaller than the wavelength, and a value for a range is a mean over photon energy. The dip is the lowest clear local minimum from 390 to 750 nm, and its place is only rough.", "The lowest plasmon is taken as the first energy at which ε₁ rises through zero with an ε₂ under 2, or under 5 if that zero is sharp. The strongest peak of energy loss can lie far higher. Over 8 eV ε₁ often grazes zero, so the plasmon can be many eV wide, and another zero could have counted. Its energy hasn't been tested against measurement."], "structure": {"cell": {"a": 2.584, "b": 6.643, "c": 7.345, "alpha": 101.58, "beta": 91.91, "gamma": 93.9}, "sites": [["V", "2i", 0.2415, 0.659, 0.1055], ["V", "2i", 0.3994, 0.994, 0.6699], ["V", "2i", 0.4488, 0.3416, 0.2273], ["Ga", "2i", 0.0547, 0.313, 0.5593], ["Al", "1a", 0, 0, 0]], "relaxed_in": "r²SCAN", "starting_structure": "a calculated one from the Alexandria database"}, "values": {"unscreened_plasma_energy_of_free_electrons_eV": 2.97, "least_unscreened_plasma_energy_over_polarisations_eV": 2.49, "polarisation_of_plasmon_and_onset": "in the direction in which the crystal conducts best", "lowest_plasmon_eV": 18.94, "interband_onset_eV": null, "reflectance_percent": {"450 nm": 53, "550 nm": 53, "633 nm": 56, "650 nm": 57}, "permittivity_at_633_nm": {"ε1": 1.6, "ε2": 25}, "dip_in_reflectance": {"wavelength_nm": 470, "reflectance_percent": 53}, "interband_ε2": {"0.5 eV": 72, "0.75 eV": 49, "1 eV": 41, "1.25 eV": 34, "1.5 eV": 31, "2 eV": 24, "3 eV": 22, "5 eV": 8.7}, "colour_CIELAB": {"L*": 78, "a*": 2, "b*": 0, "C*": 2}, "sunlight_absorbed_by_an_opaque_piece_percent": 41, "daylight_through_a_10_nm_film_percent": 19, "width_of_hyperbolic_range_eV": 0.0, "absorption_of_a_small_sphere_in_water_um2_per_um3": {"400 to 700 nm": 11, "700 to 1350 nm": 4.1}, "mean_interband_ε2_from_800_to_2500_nm": 43}, "ground_state": {"method": "r²SCAN", "program": "dft", "energy_above_hull_meV_per_atom": 79, "magnetic_order": "none"}, "notes_on_the_results": {"notes": ["The free electrons' plasma energy is 2.97 eV (3.4 at 10° from a, 2.9 at 18° from c and 2.5 at 4° from b). The plasmon is given for light polarised in the direction in which the crystal conducts best. That polarisation's ε₁ first rises through zero at 0.82 eV, but with an ε₂ of 44 that is too damped to count as a plasmon. The lowest zero that is sharp, or has little loss, is the plasmon at 18.94 eV.", "For light polarised in the direction in which the crystal conducts best, the ε₂ of the transitions between bands is already over 1 at 0.3 eV, the lowest energy that is looked at, so no onset is given. A clear window, in which it stays under 1 just above the plasmon, is looked for only where the plasmon lies under 5 eV.", "At 633 nm, by axis, ε is −2.0 + 24i at 34° from b, 1.5 + 23i at 47° from c and 5.3 + 27i at 24° from a. Depending on the polarisation, the reflectance runs from 55 to 57%, a contrast of 2 points.", "The absorption of a small sphere of it in water has no strong, clear peak between 0.5 and 5 eV, but rises to 60 μm² per μm³ by 5 eV. The sphere's plasmon needs ε₁ near −3.5 and a small ε₂.", "From 0.49 eV to 1.26 eV, ε₁ is negative for one polarisation and positive for another, and that is the widest of several such stretches. But to count as hyperbolic it has to be larger in size than ε₂ in both, and no such range is 0.05 eV wide. Within that stretch it comes nearest at 0.72 eV, where ε is −8.1 + 49i at 29° from c and 8.0 + 52i at 29° from b."]}, "run_times": {"this_property": ["r²SCAN single point with independent-particle optics (9 atoms, 540 k-points, 270-point k-mesh for the optics, 124 bands, k·p interpolation between the k-points): 60 s on 16 vCPUs (Intel Xeon)."]}}